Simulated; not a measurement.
{"formula": "V3(P2O7)2", "space_group": "P2_1/c", "property": "relaxed structure and formation energy", "method": {"name": "r²SCAN+U (U = 1 eV on V)", "program": "dft", "known_error": "On oxides and halides with a U in our tests, it missed measured formation enthalpies by 0.03 eV per atom and volumes by 1% on average. Its competing phases and elements may have used any of our builds. Put on one zero, their energies agreed within 0.13 meV per atom in nine of ten, but about one magnetic run in fifty ended in another state."}, "notes": ["A learned potential took the relaxation's first steps, and DFT finished it. No distortion of lower symmetry was looked for, except any that an order of spins or orbitals brings, so the crystal may be unstable against one.", "The hull is built from a list of measured and predicted phases of these elements, in the same method. Most of those were relaxed by a learned potential and then loosely by DFT, which in a few left the potential's cell as it was.", "The energies of the metals with a U, and of O₂, F₂ and Cl₂, each have a shift that is fitted to measured formation enthalpies.", "The states at the Fermi level are averaged over about 0.1 eV.", "A label such as V1 counts that element's sites, in the structure's order.", "The formation energy is relative to V's fitted energy, black P (measured enthalpies usually start from red P or else from white P, which lies higher) and O₂'s fitted energy.", "r²SCAN+U can choose the wrong magnetic order, or give one to a crystal that really has none."], "caution": "Some of these results are doubtful; see the notes after them.", "values": {"formation_energy_eV_per_atom": -2.496, "energy_above_hull_meV_per_atom": 27, "band_gap_eV": 0.0, "states_at_fermi_level_per_eV_per_atom": 0.48, "unenhanced_sommerfeld_coefficient_mJ_per_K2_per_mol_of_atoms": 1.14, "density_g_per_cm3": 3.35, "volume_Å3_per_atom": 11.83, "magnetic_order": "antiferromagnetic", "kind_of_order_is_decided_in_this_method": false, "net_moment_μB_per_formula_unit": 0.0, "dimensions_of_bonding": 3, "is_polar": false, "nearest_neighbours_Å": {"P–O": 1.49, "V–O": 1.94}, "neighbours": {"V1": "6 O (2 at 2.03, 2 at 2.10 and 2 at 2.14 Å) [VO₆ octahedron, angles 79 to 101°]", "V2": "6 O at 1.94 to 2.19 Å [VO₆ octahedron, uneven bonds, angles 77 to 101°]", "P1 and P2": "4 O at 1.49 to 1.61 Å", "O1, O2 and O4": "1 P at 1.54 to 1.55 Å and 2 V at 2.04 to 2.19 Å", "O3, O6 and O7": "1 P at 1.49 to 1.51 Å and 1 V at 1.94 to 2.03 Å (P–O–V 128 to 132°)", "O5": "2 P at 1.58 and 1.61 Å (133° apart)"}, "shortest_distances_of_other_pairs_Å": {"V–V": 3.18}, "lowest_mixture_of_other_formulas": [{"formula": "VPO4", "space_group": "Cmcm", "share_of_atoms": 0.743, "formation_energy_eV_per_atom": -2.574, "structure_is_from": "the Materials Project"}, {"formula": "VP3O9", "space_group": "Cc", "share_of_atoms": 0.248, "formation_energy_eV_per_atom": -2.471, "structure_is_from": "the Materials Project"}, {"formula": "P", "share_of_atoms": 0.009}], "energy_above_that_mixture_meV_per_atom": 27}, "structure": {"cell": {"a": 7.228, "b": 7.833, "c": 9.396, "beta": 110.88}, "sites": [["V", "2a", 0, 0, 0], ["V", "4e", 0.1888, 0.1289, 0.5279], ["P", "4e", 0.1203, 0.7119, 0.8049], ["P", "4e", 0.402, 0.0521, 0.2949], ["O", "4e", -0.0025, 0.7143, 0.6334], ["O", "4e", 0.0382, 0.5807, 0.8915], ["O", "4e", 0.1475, 0.6187, 0.3809], ["O", "4e", 0.2695, 0.1219, 0.1383], ["O", "4e", 0.3243, 0.6384, 0.8067], ["O", "4e", 0.3706, 0.1574, 0.4196], ["O", "4e", 0.3833, 0.5231, 0.1823]], "relaxed_in": "r²SCAN+U (U = 1 eV on V)", "before_relaxation": {"source": "a calculated one from the Materials Project", "space_group": "P2_1/c", "cell": {"a": 7.237, "b": 8.035, "c": 9.577, "beta": 110.39}, "sites": [["V", "2a", 0, 0, 0], ["V", "4e", 0.1894, 0.1292, 0.5266], ["P", "4e", 0.1185, 0.7094, 0.8042], ["P", "4e", 0.4007, 0.0509, 0.2926], ["O", "4e", 0.0018, 0.7105, 0.6336], ["O", "4e", 0.0362, 0.5789, 0.8892], ["O", "4e", 0.1389, 0.6233, 0.3773], ["O", "4e", 0.2713, 0.1144, 0.1355], ["O", "4e", 0.3269, 0.6377, 0.8113], ["O", "4e", 0.3674, 0.1603, 0.4116], ["O", "4e", 0.3828, 0.522, 0.1825]]}}, "notes_on_the_results": {"notes": ["Through its 6 O, each V shares edges with 2 V, and corners with 6 P. Through its 4 O, P1 shares corners with 5 V and 1 P (P–O–P 133°). Through its 4 O, P2 shares corners with 4 V and 1 P (P–O–P 133°).", "Another structure of this formula, one built by analogy with a form of Mn₃P₄O₁₄, in space group P-1, lies 58 meV per atom above the crystal.", "The magnetic order is undecided, since the lowest states are too close to rank with confidence.", "Occupations of the d shells' natural orbitals, out of 1 for each spin, with U = 1 eV on V: V1, majority 0.99, 0.98, 0.64, 0.18, 0.15 and minority 0.15, 0.13, 0.05 × 2, 0.03; V2, majority 0.99 × 2, 0.33, 0.23, 0.16 and minority 0.19, 0.15, 0.08, 0.05 × 2.", "The electrons with a U may settle in several states, and this is the lowest that a search found in this cell.", "Any gap is under 0.05 eV. Its Fermi level lies less than 0.1 eV above a gap of about 0.6 eV, with 2 electrons between them for every 42 atoms, and about 0.2 eV below a gap of about 1.9 eV, with 4 holes between them for every 42 atoms.", "The crystal comes out as a metal with its U, which suits insulators: a U favours moments, and an order of charges or orbitals that would open a gap can be missed."]}, "run_times": {"relaxation_and_ground_state": ["The learned potential PET-OMat, first guess at the structure, which DFT may not use (42 atoms): 12 s on 4 vCPUs (AMD EPYC).", "r²SCAN+U single point (42 atoms, 24 k-points, spin-polarised): 63 s on 4 vCPUs (Intel Xeon 6975P-C).", "r²SCAN+U single point, 3 runs (42 atoms, spin-polarised): from 23 s (24 k-points) to 97 s (192 k-points) on 16 vCPUs (AMD EPYC), summing to 3.3 min.", "r²SCAN+U search for the lowest filling of the orbitals, 2 runs (42 atoms, 6 k-points, spin-polarised, light settings): 5.8 to 12 min each on 4 vCPUs (AMD EPYC).", "r²SCAN+U relaxation (42 atoms, 80 k-points, spin-polarised, 8 steps): 2.0 min on 16 vCPUs (AMD EPYC).", "r²SCAN+U relaxation (42 atoms, 80 k-points, spin-polarised, 8 steps): 8 s on one H100 GPU.", "r²SCAN+U single point, 23 runs: from 13 s (42 atoms, 12 k-points, spin-polarised, light settings) to 2.6 min (42 atoms, 192 k-points, spin-polarised) on 16 vCPUs, summing to 21 min.", "r²SCAN+U relaxation (42 atoms, 80 k-points, spin-polarised, 6 steps): 2.5 min on 16 vCPUs (AMD EPYC).", "r²SCAN+U single point with band energies (42 atoms, 192 k-points, bands at 262 k-points, spin-polarised): 4.4 min on 16 vCPUs (AMD EPYC).", "Together these used 10 vCPU-hours and 8 s of an H100."]}}